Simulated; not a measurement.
{"film": "amorphous In–Ga–Zn oxide (In:Ga:Zn = 1:4:1)", "defect": "one added H", "method": "Plane-wave PAW DFT in VASP 6.6.1, with the potentials In_d, Ga_d_GW, Zn, O and H, at 450 eV, in a periodic amorphous cell of about 72 metal atoms, made self-consistent at the one k-point (¼, ¼, ¼). Each run begins with a rough one in PBEsol, which in a charged cell gives a BRMIX warning, as it starts from neutral atoms. Every run is a single point at a structure that r²SCAN relaxed in our DFT code, in a cell that a learned potential had quenched. A defect's structure is a minimum from a search about one site. It needn't be the lowest there, nor its charge the stable one. The cell has one defect for about 100 O, and a uniform background cancels any charge. Its O are matched to the perfect film's by the least movement, which also names any vacant site, and a distance from the defect is from the nearest of that site and its H. r²SCAN and LAK are meta-GGAs, and HSE06 is a screened hybrid. A quadrupole coupling, as NMR sees it, is C_Q = eQV_zz/h, where V_zz is the largest principal value in size of the electric field gradient at the nucleus, with the atoms at rest and no spin. η is that tensor's asymmetry, from 0 to 1, and near 1 the sign of C_Q means little. Q is 2.85783 for ²H, −25.58 for ¹⁷O, 772 for ¹¹⁵In, 107 for ⁷¹Ga and 122 for ⁶⁷Zn, in mb (Pyykkö, Mol. Phys. 116, 1328, 2018), the last good to 8%. The cores are frozen, so their polarisation is left out. The atoms described are any H, any hydroxyl's O, the nearest metal to any H on metal and, where electrons are trapped, the nearby metal or pair of metals whose spheres gain most s electrons in r²SCAN. Beside an H, those must also match the metals that hold the electrons in our DFT code. If that leaves no O or no metal, the most changed one is added, which is that within 4 Å whose 1s level the defect moves most, up or down. In, Ga and Zn count as bonded to O within 2.65, 2.35 and 2.5 Å, and to H within 2.45, 2.2 and 2.25, and H to O within 1.3.", "film's_making": "The film is modelled by 8 cubic, periodic and stoichiometric cells of 174 atoms, with no surface and no hydrogen of their own. A learned potential cooled each from a melt, at 10 K/ps from 1,900 to 700 K, at no pressure. r²SCAN relaxed the cells to zero pressure, though a cube keeps a shear stress of about 1 GPa, and aged them: it put a vacancy (neutral, and +2) or a proton at each O, or a hydride beside each metal atom, relaxed, undid that and relaxed again, and kept any form that was over 0.04 eV lower with no O–O or metal–metal bond. A wider search can still find lower ones. A sputtered or ALD film isn't made so, and its structure may differ.", "known_errors": "Against PySCF's r²SCAN with all electrons in 11 small molecules, the gradients at In, Ga and Zn were on average 10 to 12% too small with the usual potentials, and 2 to 4% with semicore ones, which free the next s and p shells. With either they were about 4% too small at O, and 3% too large at H. In four cells of amorphous InGaZnO₄, semicore potentials raised In's by 10%, Ga's by 9% and Zn's by 4%. No value here is corrected for that. In five defects' cells with the usual potentials, a cutoff of 600 eV or four k-points moved an element's in r²SCAN by under 1% on average. No larger cell was tried, and no second code has repeated a film.", "lab_check": "Against seven measured couplings of Zn, Ga and O in crystalline oxides and hydroxides, r²SCAN's median miss was 20%, which misses our bar of 15%, LAK's 20% and HSE06's 18%. r²SCAN's were 20 to 26% too small at three Ga, 43% at the one Zn, and up to 17% too large at three O. With semicore potentials, which we tried afterwards, its median miss was 18%. We found none at In or H, or in a film.", "series": "Quadrupole couplings: added H atoms in amorphous In–Ga–Zn oxide (In:Ga:Zn = 1:4:1)", "cell": {"name": "cell 5, site 144", "atoms_with_no_defect": "In12 Ga48 Zn12 O102", "side_Å": 12.86, "film's_density_g/cm³": 5.53}, "charge": "−1", "hydrogen_is": "H on metal", "atoms_within_4_Å_of_the_defect_or_described_below,_by_their_numbers_in_this_cell,_xyz_in_Å": "H 174: 0.00 0.00 0.00; Zn 69: 1.26 -1.06 -0.15; Zn 71: -1.37 -0.98 0.13; O 103: 0.96 -0.03 -2.21; Ga 28: 1.21 1.71 -1.59; O 144: -2.44 0.41 0.94; O 163: 1.78 -1.18 1.71; O 117: -0.98 -2.10 1.64; O 143: 0.02 1.11 2.66; O 101: 1.63 2.48 0.05; O 162: -1.46 -2.25 -1.47; Ga 21: -1.65 1.57 2.08; In 7: 0.08 -0.95 3.12; O 130: 1.22 -2.99 -0.62; O 127: -2.22 0.44 -2.41; O 115: -0.29 2.68 -2.15; In 10: -0.78 -0.98 -3.25; O 112: 3.14 -1.20 -1.15; O 169: -1.29 3.28 1.31; Ga 37: -0.22 -3.64 -1.53; Ga 50: 2.39 -1.20 -2.97", "about_this_form": ["This form came from a search for H on metal, which usually isn't the lowest at this charge: in r²SCAN a hydroxyl beside a metal–metal bond is often lower."], "nuclei": [{"nucleus": "²H of atom 174", "is": "an H on metal", "neighbours_(and_how_many_O_each_metal_has)": "Zn at 1.65 Å (4 O), Zn at 1.69 Å (3 O); nearest O at 2.41 and 2.65 Å", "C_Q_MHz": {"r²SCAN": -0.043, "LAK": -0.044, "HSE06": -0.045}, "η": {"r²SCAN": 0.97, "LAK": 0.97, "HSE06": 0.94}}, {"nucleus": "¹⁷O of atom 117", "is": "the most changed O within 4 Å", "neighbours_(and_how_many_O_each_metal_has)": "Zn at 1.92 Å (3 O), In at 1.99 Å (5 O), In at 2.15 Å (6 O)", "from_the_defect_Å": 2.84, "in_the_perfect_film": "Zn at 1.89 Å (4 O), In at 2.01 Å (5 O), In at 2.12 Å (6 O)", "moved_from_there_Å": 0.34, "in_the_perfect_film_in_r²SCAN": {"C_Q_MHz": 4.84, "η": 0.69}, "C_Q_MHz": {"r²SCAN": 4.67, "LAK": 4.27, "HSE06": 4.86}, "η": {"r²SCAN": 0.8, "LAK": 0.81, "HSE06": 0.81}}, {"nucleus": "⁶⁷Zn of atom 69", "is": "the nearest metal to an H on metal", "neighbours": "O at 1.93, 1.99, 2.14 and 2.32 Å; H at 1.65 Å; nearest metal Zn at 2.65 Å", "from_the_defect_Å": 1.65, "in_the_perfect_film": "O at 1.88, 1.92, 1.98 and 2.16 Å; nearest metal Ga at 3.00 Å", "moved_from_there_Å": 0.11, "in_the_perfect_film_in_r²SCAN": {"C_Q_MHz": 28.9, "η": 0.78}, "C_Q_MHz": {"r²SCAN": 24.4, "LAK": 24.9, "HSE06": 25.1}, "η": {"r²SCAN": 0.24, "LAK": 0.27, "HSE06": 0.29}}], "other_atoms_within_4_Å": {"columns": "the atom (and its neighbours), its distance from the defect in Å, C_Q in MHz in the perfect film in r²SCAN, the same here in r²SCAN, LAK and HSE06, and η here in r²SCAN", "rows": ["Zn 71 (3 O and 1 H, was 4 O) 1.69 41.8 11.1 11.2 11.2 0.97", "O 103 (InGa2Zn, was InGaZn) 2.41 5.15 4.75 4.57 4.91 0.71", "Ga 28 (4 O) 2.62 -12.5 -14.9 -15.1 -15.7 0.33", "O 144 (GaZn2) 2.65 -4.80 -4.62 -4.38 -4.81 0.88", "O 163 (InGaZn) 2.74 5.49 5.35 5.01 5.53 0.74", "O 143 (InGa2) 2.88 4.82 5.09 4.74 5.29 0.84", "O 101 (In2Ga) 2.97 5.24 -5.53 -5.23 -5.75 0.93", "O 162 (InGa2Zn) 3.06 2.67 2.53 2.45 2.62 0.05", "Ga 21 (4 O) 3.08 16.9 17.5 17.7 18.3 0.66", "In 7 (6 O) 3.26 -141 -136 -134 -142 0.22", "O 130 (InGaZn) 3.29 3.91 3.67 3.41 3.82 0.48", "O 127 (InGa2) 3.30 6.12 5.88 5.52 6.09 0.02", "O 115 (Ga3) 3.44 6.01 6.17 5.76 6.41 0.28", "In 10 (5 O) 3.49 318 376 372 397 0.41", "O 112 (InGa2Zn) 3.55 -4.16 -3.23 -3.11 -3.35 0.53", "O 169 (InGa2) 3.75 5.17 5.23 4.81 5.48 0.11", "Ga 37 (4 O) 3.95 -20.9 -19.2 -19.3 -20.1 0.70", "Ga 50 (5 O, was 4 O) 4.00 23.1 -12.7 -12.9 -13.1 0.59"]}, "run_times": ["r²SCAN ground state, with core levels and field gradients, in VASP, 2 runs (174 to 175 atoms): 490 to 728 s each on 16 vCPUs (Intel Xeon).", "LAK ground state, with core levels and field gradients, in VASP (175 atoms): 612 s on 16 vCPUs (Intel Xeon).", "HSE06 ground state, with core levels and field gradients, in VASP (175 atoms): 2,444 s on 16 vCPUs (Intel Xeon)."]}